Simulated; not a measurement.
{"formula": "TlSn2(PO4)3", "space_group": "R-3c", "property": "Mössbauer parameters", "of": {"nucleus": "119Sn"}, "method": {"name": "r²SCAN", "program": "dft", "known_error": "In our tests its isomer shifts missed 27 measured ones by 0.12 mm/s on average, and its splittings were typically a quarter off, and too large for tin(II)."}, "notes": ["The parameters are for atoms at rest. Velocities are for the γ ray of 23.87 keV. The splitting has the sign of eQVzz, for the excited level's tabulated quadrupole moment Q of −132 mb (Stone, IAEA, INDC(NDS)-0833, 2021).", "The isomer shift is against CaSnO₃ or SnO₂, from the density at the nucleus by a straight line that is fitted to the measured shifts of 27 sites. How well it ranks similar crystals hasn't been tested.", "Spin–orbit coupling is left out, which can move the gradients at and beside Tl and Sn. In our tests it moved some heavy elements' by next to nothing, and Bi's in Bi₂Se₃ by over half.", "The remaining notes are on the crystal's structure and ground state.", "The gap in r²SCAN is typically 20 to 30% too narrow, by our tests."], "caution": "The crystal's structure or ground state is in some doubt; see the notes after the results.", "structure": {"cell": {"a": 8.493, "c": 24.133}, "sites": [["Tl", "6b", 0, 0, 0], ["Sn", "12c", 0, 0, 0.1532], ["P", "18e", 0.2863, 0, 0.25], ["O", "36f", 0.0257, 0.1972, 0.8999], ["O", "36f", 0.0664, 0.2215, 0.2005]], "relaxed_in": "r²SCAN", "starting_structure": "a calculated one from the Materials Cloud three-dimensional crystals database, as copied in the data set Massive Atomic Diversity"}, "values": {"sites": {"Sn": {"isomer_shift_mm_per_s": -0.37, "quadrupole_splitting_mm_per_s": 0.13, "Vzz_1e21_V_per_m2": -1.51, "asymmetry": 0, "Vzz_axis": "along c"}}}, "ground_state": {"method": "r²SCAN", "program": "dft", "energy_above_hull_meV_per_atom": 6, "magnetic_order": "none"}, "notes_on_the_results": {"notes": ["By Löwdin's projections, Sn's valence shell holds 0.73 s and 1.38 p electrons, of which the p orbital along the axis of Vzz holds 0.47 electrons, and the two across it 0.45 each on average. These counts move charge from anions to cations, so they compare only between sites with like neighbours, and to about 0.03 electron. In our tests an imbalance of under 0.2 electron followed the gradient poorly. In a few test crystals an s electron was worth about +3.6 mm/s of shift, and a p electron −0.4.", "The remaining notes are on the crystal's structure and ground state.", "The crystal lies 6 meV per atom above another structure of this formula, one built by analogy with a form of RbSn₂P₃O₁₂, in space group R-3."]}, "run_times": {"this_property": ["r²SCAN single point with electric field gradients (36 atoms, 108 k-points): 10 s on 16 vCPUs (AMD EPYC).", "r²SCAN single point (36 atoms, 108 k-points): 15 s on 16 vCPUs (AMD EPYC).", "Together these used 6.7 vCPU-minutes."]}}